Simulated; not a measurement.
{"formula": "ZnScInS4", "space_group": "Imma", "property": "orbital make-up of the electronic states", "method": {"name": "r²SCAN, with Löwdin's projections of the states", "program": "our DFT code", "known_error": "In our tests on 61 crystals, our DFT code and VASP agreed within 0.05 eV on a centre and 1 point on a share nine times in ten, but another choice of orbitals often changes a share by 10 to 60% of itself, and typically moves a centre by 0.1 eV, or by 0.3 for an early metal's d and 0.7 for a metal's p."}, "notes": ["Our DFT code projects the states on free atoms' orbitals, made orthogonal by Löwdin's method, and our own script averages over energy, so counts and shares are approximate.", "A shell's centre is the mean energy of the middle 80% of its filled states, over all its element's atoms, and its marks are the means around their 10% and 90% points. Its count includes its share of the bonds, so a formally empty shell has one too.", "In our tests against measurement (in arXiv:1505.05245 and arXiv:2007.11150), r²SCAN put the d states of Zn and Cd 1.6 to 3.2 eV too high.", "Energies are from the valence-band top, and states are counted down to −17 eV. A shell may have gaps between its marks, so its centre is a mean and needn't be a level. Weight in a distant band can pull a mark far out, and the centre too.", "The shares of the highest filled and the lowest empty state are means over any states that are degenerate with them. Those within 0.3 eV can differ, since a flatter band nearby can outweigh that state.", "The rest of the states lies in shells that aren't named, such as most elements' outer s, or in no orbital, as between the atoms. Most metals' empty p shells aren't projected on, so their neighbours' counts and shares take in part of that weight.", "The d shell of Sc is wide enough to take in part of the neighbours' states, so its weight in the filled states can be too high.", "These states are calculated without spin–orbit coupling, which would split In 5p.", "The remaining notes are on the crystal's structure and ground state.", "The gap in r²SCAN is typically 20 to 30% too narrow, by our tests."], "values": {"filled_shells": {"Zn 3d": {"electrons_per_atom": 10.0, "centre_eV": -6.18, "lower_mark_eV": -6.4, "upper_mark_eV": -5.6}, "Sc 3d": {"electrons_per_atom": 1.5, "centre_eV": null, "lower_mark_eV": null, "upper_mark_eV": -1.0}, "In 5s": {"electrons_per_atom": 0.9, "centre_eV": -6.15, "lower_mark_eV": -12.8, "upper_mark_eV": -3.4}, "In 5p": {"electrons_per_atom": 1.6, "centre_eV": null, "lower_mark_eV": null, "upper_mark_eV": -1.7}, "S 3p": {"electrons_per_atom": 4.9, "centre_eV": -2.1, "lower_mark_eV": -4.7, "upper_mark_eV": -0.6}}, "shares_within_0.3_eV_of_the_valence_band_top_percent": {"S 3p": 94, "Sc 3d": 2, "Zn 3d": 1, "the rest": 2}, "shares_within_0.3_eV_of_the_conduction_band_bottom_percent": {"Sc 3d": 62, "In 5s": 10, "S 3p": 8, "the rest": 20}, "shares_of_the_highest_filled_state_percent": {"S 3p": 97, "Zn 3d": 2, "the rest": 1}, "shares_of_the_lowest_empty_state_percent": {"Sc 3d": 69, "S 3p": 2, "In 5s": 2, "the rest": 27}}, "structure": {"cell": {"a": 7.419, "b": 7.496, "c": 10.636}, "sites": [["Zn", "4e", 0, 0.25, 0.6273], ["Sc", "4c", 0.25, 0.25, 0.25], ["In", "4a", 0, 0, 0], ["S", "8h", 0, 0.0109, 0.2492], ["S", "8i", 0.2438, 0.25, 0.0062]], "relaxed_in": "r²SCAN", "starting_structure": "a calculated one from the Alexandria database"}, "ground_state": {"method": "r²SCAN", "program": "our DFT code", "energy_above_hull_meV_per_atom": 20, "magnetic_order": "none"}, "notes_on_the_results": {"notes": ["Part of Sc 3d lies far down, among the s bands, which pull its lower mark down to −9.6 eV, and can pull its centre too, which comes out at −2.69 eV, so neither is given as a value.", "Part of In 5p lies far down, among the s bands, which pull its lower mark down to −12.5 eV, and can pull its centre too, which comes out at −6.36 eV, so neither is given as a value."]}, "run_times": {"this_property": ["Our DFT code, r²SCAN single point with density of states (14 atoms, 5×5×5 k-mesh, 11×11×11 k-mesh for the density of states): 28 s on 16 vCPUs (AMD EPYC)."]}}